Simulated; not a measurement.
{"formula": "Ni2MnIn", "space_group": "Fm-3m", "property": "a structure, formation energy and energy above competing phases from up to four learned potentials", "method": {"name": "a look by learned potentials, starting from the crystal as relaxed in r²SCAN", "program": "UPET 0.3.1; MACE 0.3.16; ASE 3.30", "run_in": "the learned potential PET-OMATPES", "as_run": ["Learned potentials relaxed the crystal again, with its symmetry kept, so the structure and all values here come from their relaxations and not from DFT's. They give no moments and no gap. This is PET-OMATPES's structure."], "in_general": "Up to four learned potentials, and not DFT, relax the crystal, its elements and its likeliest competing phases: PET-MAD 1.6 and PET-OMATPES, which learned r²SCAN, and PET-OMat and MACE-MPA-0, which learned PBE. The first that suits it gives the values. None has dispersion or tells magnetic orders apart. For nine in ten dense, nonmagnetic crystals, volume was within 1% of r²SCAN's, and energy above competing phases within 25 meV per atom. ASE relaxes each structure, and our own scripts compare their energies. A gas is taken as a solid, with a fixed correction to r²SCAN's gas in the potentials that learned that functional.", "caveats": ["In our tests against r²SCAN, PET-OMATPES's formation energies were typically 0.05 eV too low for each Mn (with a scatter of 0.07)."]}, "notes": ["potential | learned from | space group | volume (Å³ per atom) | formation energy (eV per atom) | height above the lowest mixture (meV per atom) | height above the formula's lowest other listed structure (meV per atom)", "In our tests against r²SCAN, PET-OMATPES's formation energies were typically 0.05 eV too low for each Mn (with a scatter of 0.07).", "Fixed settings of the potentials' relaxations of a crystal and its competing phases, unless a run says otherwise: BFGS moves the atoms and the cell together, in steps of up to 0.15 Å, until the forces are under 0.003 eV/Å or ten energies in a row lie within 0.04 meV per atom. It stops after 300 steps, or fewer in a cell of over 20 atoms, and has then settled only if its energy moved by under 2 meV per atom in the last fifth of those steps."], "structure": {"cell": {"a": 6.027}, "sites": [["Ni", "8c", 0.25, 0.25, 0.25], ["Mn", "4a", 0, 0, 0], ["In", "4b", 0.5, 0.5, 0.5]], "relaxed_in": "r²SCAN", "starting_structure": "a measured one from the Crystallography Open Database"}, "values": {"volume_in_a_learned_potential_at_its_own_relaxed_structure_in_Å³_per_atom": 13.7, "formation_energy_in_a_learned_potential_at_its_own_relaxed_structures_in_eV_per_atom": -0.24, "energy_above_competing_phases_in_a_learned_potential_at_its_own_relaxed_structures_in_meV_per_atom": 46}, "notes_on_the_results": {"notes": ["Learned potentials relaxed the crystal again, with its symmetry kept, so the structure and all values here come from their relaxations and not from DFT's. They give no moments and no gap. This is PET-OMATPES's structure.", "Relaxed Ni₂MnIn: space group Fm-3m, 4 atoms in the primitive cell, 13.70 Å³ per atom, 8.70 g/cm³", "{\"group\": \"Fm-3m\", \"cell\": {\"a\": 6.029}, \"sites\": [[\"Ni\", \"8c\", 0.25, 0.25, 0.25], [\"Mn\", \"4a\", 0, 0, 0], [\"In\", \"4b\", 0.5, 0.5, 0.5]]}", "Neighbours: Ni has 4 Mn at 2.61 Å, 4 In at 2.61 Å and 6 Ni at 3.01 Å. Mn has 8 Ni at 2.61 Å and 6 In at 3.01 Å. In has 8 Ni at 2.61 Å and 6 Mn at 3.01 Å.", "PET-OMATPES | r²SCAN | Fm-3m | 13.70 | −0.240 | 46 | 2", "PET-OMat | PBE | Fm-3m | 13.78 | −0.089 | 42 | 1", "MACE-MPA-0 | PBE | Fm-3m | 14.03 | −0.089 | 36 | 0", "Each potential's energies are on its own scale. It relaxed the elements too, and the listed phases that were likeliest to compete: 6 compounds of other formulas and one other structure of this formula. In PET-OMATPES the energy above these competing phases is 46 meV per atom, which is the height above the mixture. The crystal lies within 5 meV per atom of the lowest other listed structure in that potential, which counts as a tie.", "PET-MAD is left out, since it learned from calculations without spin. Given the above, the following numbers count as no result, and can be far off. PET-MAD gave a volume of 12.73 Å³ per atom, a formation energy of 0.244 eV per atom, a height of 381 meV per atom above the lowest mixture and a height of 26 meV per atom above the formula's lowest other listed structure.", "In PET-OMATPES, the lowest mixture is 50% MnNi (from the Materials Project, space group Pm-3m) and 50% NiIn (from the Materials Project, space group P6/mmm), by atoms. In PET-OMat and MACE-MPA-0, it is 50% NiIn (from the Materials Project, space group P6/mmm), 33% MnNi₃ (from the Materials Project, space group Pm-3m) and 17% elemental Mn (space group I-43m), by atoms. In PET-MAD, it is 50% NiIn (from the Materials Project, space group P6/mmm), 25% elemental Mn (space group I-43m) and 25% elemental Ni (space group Fm-3m), by atoms. In PET-OMATPES, PET-OMat and PET-MAD, the formula's lowest other listed structure is Ni₂MnIn (structure by analogy, space group I4/mmm). In MACE-MPA-0, it is Ni₂MnIn (structure by analogy, space group Fm-3m, relaxed from I4/mmm).", "Relaxing the crystal took 2 steps in PET-OMATPES (from PET-OMat's result), 2 steps in PET-OMat and 3 steps in MACE-MPA-0."]}, "run_times": {"this_calculation": ["The learned potentials MACE-MPA-0, PET-MAD, PET-OMat and PET-OMATPES, relaxation in each, 13 runs: from 14 s (4 atoms) to 29 s (1 atom) on 4 vCPUs, summing to 4.6 min."]}}